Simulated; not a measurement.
{"formula": "C9H10BF3N3P", "space_group": "P2_1", "property": "orbital make-up of the electronic states", "method": {"name": "r²SCAN+rVV10, with Löwdin's projections of the states", "program": "our DFT code", "known_error": "In our tests on 61 crystals, our DFT code and VASP agreed within 0.05 eV on a centre and 1 point on a share nine times in ten, but another choice of orbitals often changes a share by 10 to 60% of itself, and typically moves a centre by 0.1 eV, or by 0.3 for an early metal's d and 0.7 for a metal's p."}, "notes": ["Our DFT code projects the states on free atoms' orbitals, made orthogonal by Löwdin's method, and our own script averages over energy, so counts and shares are approximate.", "A shell's centre is the mean energy of the middle 80% of its filled states, over all its element's atoms, and its marks are the means around their 10% and 90% points. Its count includes its share of the bonds, so a formally empty shell has one too.", "Energies are from the valence-band top, and states are counted down to −12 eV. A shell may have gaps between its marks, so its centre is a mean and needn't be a level. Weight in a distant band can pull a mark far out, and the centre too.", "The shares of the highest filled and the lowest empty state are means over any states that are degenerate with them. Those within 0.3 eV can differ, since a flatter band nearby can outweigh that state.", "The rest of the states lies in shells that aren't named, such as most elements' outer s, or in no orbital, as between the atoms.", "The remaining notes are on the crystal's structure and ground state.", "In a crystal of molecules, the gap in r²SCAN+rVV10 was typically 35 to 45% narrower than by G₀W₀ in our tests."], "caution": "Some of these results are doubtful; see the notes after them.", "structure": {"cell": {"a": 5.476, "b": 8.464, "c": 11.784, "beta": 94.47}, "sites": [["C", "2a", 0.0086, 0, 0.4734], ["C", "2a", 0.0841, 0.0906, 0.3834], ["C", "2a", 0.0834, 0.1749, 0.8468], ["C", "2a", 0.0697, 0.5945, 0.7277], ["C", "2a", 0.1506, 0.9931, 0.576], ["C", "2a", 0.3018, 0.176, 0.3979], ["C", "2a", 0.3696, 0.0773, 0.5899], ["C", "2a", 0.444, 0.1695, 0.5013], ["C", "2a", 0.4725, 0.2122, 0.9685], ["H", "2a", -0.0138, 0.6674, 0.7904], ["H", "2a", 0.1615, 0.4339, 0.5371], ["H", "2a", 0.091, 0.9233, 0.6457], ["H", "2a", 0.3573, 0.2494, 0.3288], ["H", "2a", 0.2535, 0.64, 0.7185], ["H", "2a", 0.3967, 0.2061, 0.0511], ["H", "2a", 0.3813, 0.7989, 0.0288], ["H", "2a", 0.3873, 0.7368, 0.4878], ["H", "2a", 0.5196, 0.5699, 0.3297], ["H", "2a", 0.4639, 0.5961, 0.056], ["B", "2a", -0.0527, 0.4906, 0.1176], ["P", "2a", 0.1047, 0.7823, 0.2468], ["N", "2a", 0.1002, 0.4339, 0.7748], ["N", "2a", 0.2786, 0.2637, 0.8841], ["N", "2a", 0.2924, 0.4089, 0.845], ["F", "2a", -0.0617, 0.4754, 0.9988], ["F", "2a", 0.2436, 0.9023, 0.8407], ["F", "2a", 0.1737, 0.4351, 0.1667]], "relaxed_in": "r²SCAN+rVV10", "starting_structure": "a measured one from the Crystallography Open Database"}, "values": {"filled_shells": {"C 2p": {"electrons_per_atom": 2.9, "centre_eV": -4.19, "lower_mark_eV": -8.7, "upper_mark_eV": -0.5}, "H 1s": {"electrons_per_atom": 0.7, "centre_eV": -5.12, "lower_mark_eV": -9.7, "upper_mark_eV": -2.2}, "B 2p": {"electrons_per_atom": 1.0, "centre_eV": -5.73, "lower_mark_eV": -8.0, "upper_mark_eV": -3.5}, "P 3p": {"electrons_per_atom": 2.7, "centre_eV": -2.1, "lower_mark_eV": -7.1, "upper_mark_eV": -0.4}, "N 2p": {"electrons_per_atom": 3.0, "centre_eV": -5.5, "lower_mark_eV": -10.8, "upper_mark_eV": -1.3}, "F 2p": {"electrons_per_atom": 5.6, "centre_eV": -3.72, "lower_mark_eV": -6.4, "upper_mark_eV": -2.1}}, "shares_within_0.3_eV_of_the_valence_band_top_percent": {"C 2p": 77, "P 3p": 11, "N 2p": 7, "H 1s": 2, "F 2p": 1, "the rest": 2}, "shares_within_0.3_eV_of_the_conduction_band_bottom_percent": {"N 2p": 54, "P 3p": 32, "C 2p": 6, "H 1s": 3, "the rest": 4}, "shares_of_the_highest_filled_state_percent": {"C 2p": 82, "P 3p": 8, "N 2p": 6, "H 1s": 2, "F 2p": 1, "the rest": 2}, "shares_of_the_lowest_empty_state_percent": {"N 2p": 49, "P 3p": 35, "C 2p": 8, "H 1s": 3, "the rest": 4}}, "ground_state": {"method": "r²SCAN+rVV10", "program": "our DFT code", "energy_above_hull_meV_per_atom": 285, "magnetic_order": "none"}, "notes_on_the_results": {"notes": ["What a shell has below the lowest energy that is counted, as in the 2s bands of N, O and F, is left out, so its count can be short. That limit may run through a band here, so the marks and centres of N 2p may depend on it.", "The remaining notes are on the crystal's structure and ground state.", "The crystal's relaxation moved far from the starting structure.", "Its volume ends 6% smaller than in the measured structure from which it began. The calculation leaves out thermal and zero-point expansion."]}, "run_times": {"this_property": ["Our DFT code, r²SCAN+rVV10 single point with density of states (54 atoms, 45 k-points, 350-point k-mesh for the density of states): 3.8 min on 16 vCPUs (Intel Xeon)."]}}